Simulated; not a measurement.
{"formula": "Sr2RhF7", "space_group": "P2_1/c", "property": "surface energy and band edges", "of": {"face": "(1 0 2)", "termination": "F, with 4 F at 1.16 Å and SrRh at 1.85 Å beneath it as cut"}, "method": {"name": "r²SCAN on a slab, with HSE06 for the band edges that are marked so", "program": "dft", "known_error": "In our tests on ten faces, ionisation energies were on average 0.4 eV off in HSE06 and 0.8 in r²SCAN, and up to 1.1 and 1.7 too low (MgO), and seven faces' affinities 0.3 and 0.4 eV off on average, and up to 0.9 and 1.2; the surface energy is untested."}, "notes": ["The band edges are the crystal's own, and leave out the face's states in the gap.", "The cut isn't flat, but goes round some atoms.", "The cut breaks 21.9 Sr–F (2.36 to 2.97 Å) bonds per nm², for the two new faces together.", "The slab is bare and stoichiometric. A learned potential (PET-OMat) chose its cut and starting positions, from which r²SCAN relaxed it, with its middle held. A reconstruction may have been missed.", "The remaining notes are on the crystal's structure and ground state.", "In our tests on compounds of Rh, Ir, Pd, Pt or Au with oxygen or a halogen, the gap in r²SCAN was typically 30 to 50% narrower than HSE06's, which may itself be too wide."], "caution": "Some of these results are doubtful; see the notes after them.", "structure": {"cell": {"a": 5.513, "b": 11.676, "c": 8.63, "beta": 90.76}, "sites": [["Sr", "4e", 0.2259, 0.0595, 0.1542], ["Sr", "4e", 0.2328, 0.7078, 0.054], ["Rh", "4e", 0.3121, 0.1327, 0.6796], ["F", "4e", 0.0128, 0.227, 0.7132], ["F", "4e", 0.1043, 0.6054, 0.5114], ["F", "4e", 0.1334, 0.5149, 0.1762], ["F", "4e", 0.2367, 0.1642, 0.4585], ["F", "4e", 0.3851, 0.5543, 0.8734], ["F", "4e", 0.4189, 0.1017, 0.8966], ["F", "4e", 0.4864, 0.7243, 0.313]], "relaxed_in": "r²SCAN", "starting_structure": "a calculated one from the Materials Project", "slab": {"atoms": 240, "thickness_A": 20.3, "surface_cell": {"a": 11.68, "b": 14.09, "gamma": 90.0}}}, "values": {"surface_energy_J_per_m2": 0.62, "ionisation_energy_eV": 6.87, "electron_affinity_eV": 4.25, "ionisation_energy_hse06_eV": 8.21, "electron_affinity_hse06_eV": 3.68, "gap_at_face_eV": 2.13, "filled_surface_states_above_valence_top_eV": 0.5, "tensile_surface_stress_averaged_over_directions_N_per_m": 1.2, "outer_atoms_move_out_from_slab_middle_A": {"F": -0.43}}, "ground_state": {"method": "r²SCAN", "program": "dft", "energy_above_hull_meV_per_atom": 0, "magnetic_order": "none"}, "notes_on_the_results": {"notes": ["Relaxing forms new Sr–F bonds of 2.56 Å in place of severed ones.", "It moves F atoms by up to 1.8 Å, so the values are of a face that has rearranged, and may no longer end as it was cut.", "Another cut of this face gives 0.61 J/m²."]}, "run_times": {"this_property": ["The learned potential PET-OMat, first guess at the structure, which DFT may not use (40 atoms): 13 s on 4 vCPUs (AMD EPYC).", "The learned potential PET-OMat, screening and relaxations of candidate slabs, 5 runs: from 6 s (at most 128 atoms) to 12 min (at most 128 atoms, 12 faces) on 16 vCPUs (AMD EPYC), summing to 26 min.", "r²SCAN relaxation in a fixed cell, 8 runs (cell with vacuum): from 82 s (80 atoms, 6 k-points, 7 steps) to 11 min (240 atoms, 4 k-points, 20 steps) on 16 vCPUs, summing to 36 min.", "r²SCAN single point, 16 runs: from 8 s (40 atoms, 32 k-points) to 7.5 min (240 atoms, 6 k-points, cell with vacuum) on 16 vCPUs, summing to 20 min.", "r²SCAN single point with band energies, 4 runs (cell with vacuum): from 2.7 min (120 atoms, 8 k-points, bands at 22 k-points) to 11 min (240 atoms, 4 k-points, bands at 12 k-points) on 16 vCPUs, summing to 30 min.", "r²SCAN single point with band energies, 2 runs (40 atoms, bands at 1 k-point): 31 s (12 k-points) and 39 s (16 k-points) on 4 vCPUs (Intel Xeon).", "HSE06 single point with band energies (40 atoms, 16 k-points, bands at 1 k-point): 17 s on 32 vCPUs (AMD EPYC).", "HSE06 single point, 4 runs (cell with vacuum): from 2.3 min (80 atoms, 6 k-points) to 9.5 min (160 atoms, 2 k-points) on 16 vCPUs, summing to 23 min.", "Together these used 36 vCPU-hours.", "These runs were for 4 cuts of its faces together."]}}